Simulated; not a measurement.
{"formula": "La6WO12", "space_group": "R-3", "property": "point defect", "of": {"defect": "interstitial La"}, "method": {"name": "r²SCAN supercell at one k-point, searched from several starting structures in PBEsol, corrected for its size, and set against HSE06's band edges", "program": "VASP 6.6.1, with our DFT code for the band edges and the permittivity, and pydefect 0.10.1 for the correction", "known_error": "This sort of defect wasn't checked systematically, but donors' levels deeper than 0.1 eV were 0.4 eV from measured ones on average, and anion vacancies' 0.6 eV; formation energies were 0.5 eV off for Schottky and Frenkel pairs, nearly all in halides, and a like calculation of neutral oxygen vacancies was 0.8 eV off."}, "notes": ["Charges from +3 to −1 were calculated, in a supercell of 57 atoms whose images lie 9.9 Å apart. There, at one mean-value k-point, away from Γ, VASP relaxed eleven defect structures with PBEsol, and then, with r²SCAN, the best at each charge that the defect held. A relaxation stops, often at its first step in the second functional, once it is predicted to gain under 4 meV more in the first or 8 meV in the second, and that gain is counted. One that runs out of steps may have up to 50 meV left. The size correction (after Kumagai and Oba) uses a static permittivity of 20 to 29 by axis.", "Where La has a partly filled d or f shell, its levels are less sure, since r²SCAN misplaces such a shell.", "The remaining notes are on the crystal's structure and ground state.", "In a wide-gap oxide of Ti, V, Nb, Ta, Mo or W, the gap in r²SCAN is typically 0 to 15% below the measured edge of absorption, by our tests."], "caution": "Some of these results are doubtful; see the notes after them.", "structure": {"cell": {"a": 10.305, "c": 9.935}, "sites": [["La", "18f", 0.0477, 0.7916, 0.6487], ["W", "3a", 0, 0, 0], ["O", "18f", 0.0372, 0.8095, 0.4045], ["O", "18f", 0.04, 0.8649, 0.8937]], "relaxed_in": "r²SCAN", "starting_structure": "a calculated one from the Alexandria database"}, "values": {"host_band_gap_eV": 4.57, "stable_charges": [3, 2, 0], "further_charges_may_be_stable": true, "transition_levels": [{"charges": "+3/+2", "above_valence_band_eV": 3.06, "below_conduction_band_eV": 1.51}, {"charges": "+2/0", "above_valence_band_eV": 3.36, "below_conduction_band_eV": 1.21}], "formation_energy_with_fermi_level_at_valence_band_top_eV": {"+3": -5.66, "+2": -2.6, "+1": 0.85, "0": 4.12}, "formation_energy_with_fermi_level_in_mid_gap_eV": 1.2, "growth_for_these_energies": {"favours_the_defect": "most", "chemical_potentials_from_elements_at_0_K_eV": {"La": -3.54}, "in_equilibrium_with": ["elemental W", "solid La₂O₃ from the Materials Project"]}, "opposite_growth": {"chemical_potentials_from_elements_at_0_K_eV": {"La": -7.62}, "in_equilibrium_with": ["O₂ gas at 1000 K and 1 bar", "solid La₂WO₆ from the Materials Project"], "adds_to_formation_energy_eV": 4.08}, "unpaired_electrons": {"+3": 0, "+2": 1, "0": 1}, "capture_of_a_carrier": {"charge_before": 2, "captures": "hole", "zero_phonon_line_eV": 3.06, "relaxation_energy_eV": 1.06, "mean_phonon_energy_meV": 66, "huang_rhys_factor": 16.2, "classical_barrier_to_nonradiative_capture_eV": 0.94, "emission_peak_if_radiative_eV": 2.0, "emission_width_at_300_K_eV": 0.67}}, "ground_state": {"method": "r²SCAN", "program": "our DFT code", "energy_above_hull_meV_per_atom": 0, "magnetic_order": "none"}, "notes_on_the_results": {"notes": ["Aligned by the mean electrostatic potential, HSE06's valence-band top lies 0.66 eV below r²SCAN's, and its conduction-band bottom 0.42 eV above r²SCAN's, whose gap is 3.49 eV with the supercell's settings. These values leave out spin–orbit coupling, which narrows the ground state's gap by 0.10 eV. Unless it is said below, a deep level stays put while those edges move, so its depth changes by that edge's shift.", "The level (+2/0) takes more than one electron at once, but there the charge +1 lies 0.09 eV higher, so near that a negative U isn't shown.", "At a charge of +3, it has 6 O at 2.38 Å. At a charge of +2, with one unpaired electron and 71% of the atoms' spin on one W, it has 6 O at 2.36 to 2.43 Å. At a charge of 0, with one unpaired electron and 81% of the atoms' spin on one W, it has 6 O at 2.27 to 2.76 Å, and one W atom has moved 1.2 Å away from it.", "From its element at 0 K, whatever else that would form, it costs 3.54 eV less.", "At a charge of +2 the defect can capture a hole from the valence-band top, which frees 3.06 eV. The atoms then move, by 2.4 amu^½ Å in mass-weighted distance, and give 1.06 eV to phonons, so the emission peaks at 2.00 eV. Of that relaxation, 0.33 eV is the correction for the cell's size, mostly for the ions' polarisation beyond it. The motion and its forces are only those within the cell. By the forces that set off that motion, the phonons' mean energy is 66 meV, and so the Huang–Rhys factor is 16. That makes the band 0.62 eV wide at half its height in the cold, and 0.67 eV at 300 K. The two states' parabolas cross 0.94 eV up, which is the classical barrier to capture without light. Any error in HSE06's gap passes into these energies. Stiff modes rule the phonons' mean energy, so the Huang–Rhys factor is a lower bound. The hole is taken from its band's edge, though by this method it first traps itself in this crystal, by 0.69 eV, which would lower the zero-phonon line by as much. In our tests in GaN, this method's emission peaks were 0.15 to 0.9 eV too low.", "O₂ is taken as no richer than at 1000 K and 1 bar, and all else is at 0 K. With the Fermi level less than 1.89 eV above the valence-band top its energy is below zero, so it would form until it had pushed the Fermi level back.", "The size correction reaches 1.9 eV, so the energy at a charge of +3 is less sure. Each charge's spin was chosen at a k-point that splits degenerate levels, and in PBEsol unless another came close there, so a higher one may be the true one. Only its likeliest places were calculated, so a lower one may have been missed. Only the nearest neighbours are listed, so longer bonds may be left out. In such a compound of W, HSE06's gap may be too wide as well as too narrow, and the levels' depths err with it. The edges' error also passes into the formation energies of charged states, and of those with a shallow or localised carrier."]}, "run_times": {"this_property": ["Our DFT code, r²SCAN single point (19 atoms, 54 k-points): 10 s on 4 vCPUs (AMD EPYC).", "Our DFT code, HSE06 single point with band energies (19 atoms, 3×3×3 k-mesh, bands at 3 k-points): 98 s on 16 vCPUs (AMD EPYC).", "Our DFT code, r²SCAN single point with band energies (19 atoms, 81 k-points, bands at 4 k-points): 17 s on 4 vCPUs (AMD EPYC).", "Our DFT code, r²SCAN DFPT Γ-point phonons, permittivity and Born charges with their ground state (19 atoms, 54 k-points, further k-points of its own for the field's response): 55 s on 16 vCPUs (AMD EPYC).", "pydefect, finite-size charge corrections, 15 runs: 2 to 4 s each on 4 vCPUs, summing to 42 s.", "Its runs, timed or not, include those on the perfect crystal, and any on an element, but not those behind its hull of competing phases."]}}